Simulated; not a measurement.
{"material": "P4₂/mnm MgF₂(100) on P6₃/mmc Ti(10-10)", "what": "A dielectric film's permittivity, and the inverse capacitance of its ideal interface, calculated in r²SCAN+rVV10", "check_against_measurements": "The interface capacitance from this method failed its check against measurements, so it is only an ideal, abrupt interface's and shouldn't be taken for a real device's. On six measured capacitors it did worse than guessing, being about 60 m²/F too low for two of amorphous Al₂O₃, for which sapphire stood in, and from 7 too low to 9 too high for the others. The permittivities were far better than guessing, but also missed the bars that were set beforehand: the static one through a few crystals with soft modes, and the electronic one narrowly.", "cell": {"method": "Both lattices are from r²SCAN+rVV10 in VASP, and the electrode is strained to fit the film. This is the pair's smallest fit, whose faces needn't be those that would grow. The learned potential PET-MAD, with D3's dispersion, relaxed 32 placings and chose the endings and how the two lie. r²SCAN+rVV10 in our DFT code then relaxed the stack to 0.01 eV/Å, within any symmetry that it nearly had, and with the electrode's last 3 Å held where that potential left it. The DFT runs have no spin. It wasn't searched for unstable modes, and nothing tests whether the two would react.", "film": {"bulk_lattice_lengths_A": [4.586, 4.586, 3.027], "atoms": 30, "thickness_between_outer_atoms_A": 22.4, "plane_at_the_interface_before_relaxing": "1 F"}, "electrode": {"bulk_lattice_lengths_A": [2.93, 2.93, 4.638], "atoms": 8, "thickness_between_outer_atoms_A": 8.2, "plane_at_the_interface_before_relaxing": "1 Ti", "strain_in_the_plane": "+3.3% and −1.1%"}, "shortest_distance_across": "1.99 Å, from the electrode's Ti to the film's F"}, "definitions": "The permittivity is along the film's normal. For a film of thickness t, 1/C per area is t/(ε ε₀) plus this one interface's inverse capacitance, and a capacitor's other interface adds its own. t counts from where the film would begin if all its atoms had the density of its middle, and each Å by which that plane is moved into the film adds 11.29/ε m²/F. A negative value only means that the film acts thinner than t. The added oxide thickness is the same quantity in Å of SiO₂. The electrode's imperfect screening is included. A small part of that, the Fermi level's rise within its bands, was worked out from its levels outside the program. Here t counts from 1.45 Å above the electrode's highest atom. Our DFT code's own output counts t from the input's dielectric_boundary, midway between the two sides, and lacks that small part, so it prints another value.", "with_relaxed_ions": {"method": "r²SCAN+rVV10, on 9×6 k-points with 0.15 eV of Gaussian smearing. A charged sheet over the film draws in 3×10¹² electrons per cm², and the values come from a straight line through the potential's change in the film. The ions relax in its field, at 0 K, with the film free along its normal and in shear but clamped in its plane. Constant forces cancel those that the first relaxation left.", "program": "Our DFT code (PAW, 500 eV)", "known_error": "The permittivity was a median of 4% from measurements at room temperature, on 39 crystals, but four of the five measured above 30 came out 18 to 110% too high. The inverse capacitance failed its check, and in trials on about 40 stacks a thicker film, a tighter relaxation or an electrode's finer k-mesh moved it by up to 0.8 m²/F, but for one that then fell into another structure.", "errors_from_the_lines_bend_and_any_leak_alone": {"permittivity": 0.04, "inverse_capacitance_m2_per_F": 0.2}, "static_permittivity": 5.37, "inverse_interface_capacitance_m2_per_F": -3.4, "added_oxide_thickness_A": -1.2}, "with_frozen_ions": {"method": "r²SCAN+rVV10, on 9×6 k-points with 0.15 eV of Gaussian smearing. A charged sheet over the film draws in 3×10¹² electrons per cm², and the values come from a straight line through the potential's change in the film. The ions are frozen.", "program": "Our DFT code (PAW, 500 eV)", "known_error": "The permittivity was 5% too high on average, against 36 measured crystals. This inverse capacitance wasn't compared with measurements. A k-mesh twice as fine moved it by up to 0.3 m²/F on ten electrodes. VASP repeated it within 0.5 on five of the six stacks that had a value in both codes.", "errors_from_the_lines_bend_and_any_leak_alone": {"permittivity": 0.0005, "inverse_capacitance_m2_per_F": 0.02}, "electronic_permittivity": 1.96, "inverse_interface_capacitance_m2_per_F": 0.1, "added_oxide_thickness_A": 0.0}, "bulk_crystal": {"method": "The dielectric response of the film's bulk crystal in r²SCAN+rVV10, along the film's normal, at 0 K and in a fixed cell", "program": "our DFT code", "known_error": "Against measurements, the electronic value was 5% too high on average (41 crystals). The static one was a median of 5% off (43), but up to 60% too high where a mode is soft, and over three times too high in rutile.", "pressure_at_this_lattice_GPa": 1.2, "static_permittivity": 5.29, "electronic_permittivity": 1.96}, "structure": {"about": "As relaxed above. The first 30 atoms are the film's.", "cell_in_the_plane_A": [[3.027, 0.0], [0.0, 4.586]], "symbols": "F Mg F F Mg F F Mg F F Mg F F Mg F F Mg F F Mg F F Mg F F Mg F F Mg F Ti Ti Ti Ti Ti Ti Ti Ti", "positions_A": "2.96 1.87 38.57; 1.44 2.50 37.62; 2.96 3.59 36.79; 1.44 1.24 36.15; 2.96 0.27 35.29; 1.44 3.91 34.42; -0.07 1.63 33.86; 1.44 2.56 32.98; -0.07 3.49 32.09; 1.44 1.20 31.55; -0.07 0.27 30.66; 1.44 3.93 29.77; -0.07 1.64 29.25; 1.44 2.56 28.35; -0.07 3.49 27.46; 1.44 1.19 26.93; -0.07 0.27 26.04; 1.44 3.93 25.15; -0.07 1.63 24.61; 1.44 2.57 23.72; -0.07 3.50 22.85; 1.44 1.21 22.29; -0.07 0.27 21.41; 1.44 3.90 20.56; -0.08 1.60 19.94; 1.44 2.57 19.10; 2.95 3.57 18.30; 1.44 1.25 17.58; 2.95 4.85 16.77; 1.44 3.66 16.17; 1.42 1.11 6.00; 2.93 3.40 6.73; 2.94 1.11 8.37; 1.42 3.40 9.16; 1.43 1.10 10.88; 2.94 3.39 11.65; -0.08 1.11 13.33; 1.44 3.48 14.18"}, "run_times": ["structure search with the learned potential PET-MAD and D3 (38 atoms): 117 s on 16 vCPUs (Intel Xeon).", "r²SCAN+rVV10 relaxation of the stack in our DFT code (38 atoms): 111 s on 16 vCPUs (AMD EPYC).", "r²SCAN+rVV10 gating of the stack with frozen ions in our DFT code (38 atoms): 162 s on 16 vCPUs (AMD EPYC).", "r²SCAN+rVV10 gating of the stack with relaxed ions in our DFT code (38 atoms): 631 s on 16 vCPUs (AMD EPYC).", "r²SCAN+rVV10 dielectric response of the bulk crystal in our DFT code (6 atoms): 23 s on 16 vCPUs (AMD EPYC)."]}